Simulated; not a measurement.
{"step": "Rh(C2H4)(Cp)* → Rh(C2H4)* + (Cp)*", "abbreviations": {"Cp": "cyclopentadienyl, C5H5"}, "face": "Rh(111)", "about": "Part of a network of reactions for the thermal atomic layer deposition of Rh on itself. The slab was cut from the crystal at rev-vdW-DF2's lattice (a = 3.811 Å), and is 6.6 Å thick, with its lowest 50% of atoms held. In rev-vdW-DF2's tests of this slab with Cl, CO and an adatom, a finer k-mesh than the energies' moved an energy of adsorption by up to 0.01 eV (0.6%), a wider cell (where the site was the same) by 0.04 eV (2.1%), and more held layers by 0.06 eV (3.0%), where the percentages are of those energies' mean size. The clean slab has no moment in rev-vdW-DF2, but r²SCAN+rVV10 has a magnetic state that is 3 meV an atom lower, which isn't used.", "method": "Plane-wave PAW DFT in our DFT code. rev-vdW-DF2 made the structures and vibrations, from starts that learned potentials proposed, and r²SCAN+rVV10, optB88-vdW and RPBE are single points on those structures. optB88-vdW is close kin to rev-vdW-DF2, so their agreement shows little, and RPBE has no dispersion, so it binds large fragments too weakly. A star marks what is adsorbed. Each fragment is alone in its cell on a clean face, where a film that grows is crowded and rough. Energies are electronic, with no zero-point energy unless they say so. The slab is Rh64, with its lowest 32 atoms held, in a cell of 1.01 nm² by 25 Å, with a dipole correction. Its k-mesh is 2×2 shifted for structures and 3×3 shifted for energies, which are extrapolated from a Gaussian smearing of 0.2 eV. Each energy had a search for lower electronic states. rev-vdW-DF2's also tested for a magnet, and the other methods have spin only where it found one. Wavenumbers are with the slab held still, so by the reduced mass the stretch of a bond to one of its atoms is too low, by up to about half where that atom is much the lighter. Reactants and products are each at their lowest found, and apart, from runs that aren't among those timed here. Atoms count as bonded within 1.22 times the sum of their covalent radii plus 0.1 Å, and hollows of different stacking aren't told apart.", "search": "The learned potential PET-MAD began 32 scans, and refined the lowest, which it also tried at 24 other places. Another learned potential climbed from 32 copies of the lowest tops. DFT tried 4 of the lowest paths, and a lower one may exist. Moves between sites and conformers are taken to be faster than the step. One calculator jumped between all these structures, which is the likely cause of any warning on its trajectory's energy.", "known_errors": ["Against 15 barriers of small molecules on Ru, Rh, Ir and NiAl, derived from measurements (three are those of functionals that match molecular beams, one of them RPBE), the mean absolute error was 0.41 eV (46% of the mean size) in rev-vdW-DF2, 0.50 (55%) in r²SCAN+rVV10, 0.35 (39%) in optB88-vdW and 0.16 (18%) in RPBE. On average rev-vdW-DF2 put the 7 from the gas 0.56 eV (77%) too low, the 5 splittings on the surface 0.29 eV (31%) too low and the 3 recombinations 0.28 eV (22%) too high. In rev-vdW-DF2, 29 differences between them of over 0.2 eV (0.87 on average) were 58% off, and 86% had the right sign. So rev-vdW-DF2 missed our pass mark (0.2 eV and 25%, with differences under 50% off and 85% right in sign). RPBE met it. Trends between faces are barely tested. No measured case had a halogen, a precursor or a large ligand, or was on Mo or a silicide.", "In all 26 whole reactions that were checked against tabulated enthalpies (of metal halides, carbonyls and RuO₄), all four methods put the way from the gaseous precursor to the film too far uphill, by a mean 1.6 to 1.9 eV a molecule (47% to 57% of the mean size). Their spread doesn't show this error, and how it's shared among the steps is unknown.", "A random 162 steps were searched again on PET-MAD alone, about three times as hard and from another seed. In rev-vdW-DF2 its top was over 0.1 eV lower (about 14% of a typical barrier) in 24, and that much higher in 11. Only 10 of the lower ones were converged saddles that lead to the products, and those were at most 0.5 eV lower.", "As a test of the program alone, VASP made r²SCAN+rVV10 single points on the same structures for 1099 steps of smaller fragments without spin. Its barriers differed from our DFT code's by a mean 0.004 eV (0.6% of their mean size), and by at most 0.03."], "outcome": "The top is a saddle that was converged on DFT's forces, with a negative curvature along its mode. DFT relaxations from its two sides gave the structures before and after it. Those could stop at 0.05 eV/Å, so either may be a shelf and no true minimum. It's the highest point of a path of several stages, not all of which DFT followed. This stage only stretches the bond past its limit, and the step then ends over a later saddle, 0.20 eV lower in rev-vdW-DF2.", "top_above_the_reactants_eV": {"rev-vdW-DF2": 0.09, "r²SCAN+rVV10": 0.09, "optB88-vdW": 0.11, "RPBE": 0.04, "range": "0.07 eV, of values near zero (0.02 eV without RPBE)"}, "reaction_energy_eV": {"rev-vdW-DF2": -0.36, "r²SCAN+rVV10": -0.31, "optB88-vdW": -0.39, "RPBE": -0.72, "range": "0.41 eV, 92% of their mean size (0.08 eV without RPBE)", "signs": "agree"}, "rates": {"about": "By transition-state theory, at kT/h over the highest in free energy of the top and the two sides, with no tunnelling, diffusion or count of equivalent paths. Where two fragments meet, a constant is per site, and is to be multiplied by both coverages. The adsorbate's atoms vibrate harmonically on a rigid slab, with imaginary modes and those under 50 cm⁻¹ raised to that, which understates the entropy of what is loosely bound.", "°C": [200, 300, 400], "forward": {"rev-vdW-DF2_zero_point_change_to_the_top_eV": 0.0, "rev-vdW-DF2_prefactor_over_the_top_at_300_°C_per_s": "7.3e+12", "log10_rate_constant_per_s": {"rev-vdW-DF2": [11.9, 12.1, 12.2], "r²SCAN+rVV10": [11.9, 12.1, 12.2], "optB88-vdW": [11.7, 11.9, 12.1], "RPBE": [12.4, 12.5, 12.6], "range": [0.7, 0.6, 0.5], "range_without_RPBE": [0.2, 0.2, 0.1]}}, "backward": {"rev-vdW-DF2_zero_point_change_to_the_top_eV": -0.07, "rev-vdW-DF2_prefactor_over_the_top_at_300_°C_per_s": "6.5e+11", "log10_rate_constant_per_s": {"rev-vdW-DF2": [7.8, 8.5, 9.0], "r²SCAN+rVV10": [8.3, 8.9, 9.4], "optB88-vdW": [7.2, 8.0, 8.6], "RPBE": [4.5, 5.8, 6.6], "range": [3.8, 3.1, 2.8], "range_without_RPBE": [1.1, 0.9, 0.8]}}}, "in_rev-vdW-DF2": {"apart": {"Rh(C2H4)(Cp)*": "Rh to 4 Rh; C to 1 Rh (×6)", "Rh(C2H4)*": "Rh to 3 Rh", "(Cp)*": "C to 1 Rh (×5)"}, "along_the_path": {"before": {"eV_against_the_top_on_the_structures_mesh": -0.1, "parting_Rh1–C12_Å": 2.13, "bonded": "Rh to 4 Rh; C to 1 Rh (×6)"}, "top": {"eV_against_the_top_on_the_structures_mesh": 0.0, "parting_Rh1–C12_Å": 2.19, "bonded": "Rh to 4 Rh; C to 1 Rh (×6)"}, "after": {"eV_against_the_top_on_the_structures_mesh": -0.26, "parting_Rh1–C12_Å": 2.76, "bonded": "Rh to 3 Rh; C to 1 Rh (×5)"}}, "at_the_top": {"bonds_to_the_slab_Å": {"Rh1–Rh(s)": [2.51, 2.54, 2.81, 3.08], "C5–Rh(s)": [2.45], "C8–Rh(s)": [2.11], "C10–Rh(s)": [2.16], "C12–Rh(s)": [2.22], "C14–Rh(s)": [2.16], "C16–Rh(s)": [2.23]}, "own_bonds_Å": {"Rh1–C2": 2.06, "Rh1–C5": 2.36, "C2–C5": 1.43, "C8–C10": 1.48, "Rh1–C12": 2.19, "C10–C12": 1.46, "Rh1–H13": 1.82, "C12–H13": 1.18, "C12–C14": 1.49, "C8–C16": 1.47, "C14–C16": 1.43}, "bader_charge_e": -0.2, "bader_charges_e": {"Rh1": 0.2, "C2": -0.12, "C5": -0.17, "C8": -0.08, "C10": -0.08, "C12": -0.17, "C14": -0.07, "C16": -0.09}, "work_function_eV": {"clean": 5.43, "with_it": 4.19}, "d_band_centre_of_the_bonded_atoms_when_clean_eV": -1.77, "largest_move_of_a_slab_atom_Å": 0.24, "wavenumbers_cm-1": "63i 66 75 87 123 132 157 199 213 278 320 358 382 462 573 587 589 739 748 767 783 791 827 835 846 868 879 918 933 949 980 1028 1142 1151 1185 1209 1237 1287 1325 1328 1377 1429 2180 2931 2972 3030 3035 3057 3065 3072 3091", "structure_Å": "Rh1 0.00 0.00 2.04; C2 0.02 1.34 3.60; H3 -0.77 1.03 4.30; H4 1.03 1.35 4.02; C5 -0.31 2.28 2.57; H6 0.45 3.04 2.32; H7 -1.34 2.62 2.51; C8 1.29 -4.37 2.10; H9 1.23 -5.33 2.62; C10 0.16 -3.42 2.18; H11 -0.81 -3.71 2.59; C12 0.69 -2.06 2.28; H13 0.18 -1.44 3.14; C14 2.18 -2.18 2.25; H15 2.82 -1.41 2.67; C16 2.52 -3.56 2.17; H17 3.48 -3.97 2.50; Rh(s) -0.07 -2.49 0.24; Rh(s) -1.50 -0.21 -0.01; Rh(s) 1.39 -0.18 -0.04; Rh(s) -0.05 2.08 0.14; Rh(s) 1.29 -4.89 0.05; Rh(s) 2.70 -2.55 0.19"}}, "doubts": ["Some of these results are doubtful; see the notes after them."], "notes_on_the_results": {"doubts": ["Rh(C2H4)(Cp)* has a ring that lies on the slab, and holds its Rh by only one carbon, so it's well on the way to splitting."]}, "run_times": ["a search for a fragment's poses with the learned potential PET-MAD (81 atoms): 668 s on 16 vCPUs (AMD EPYC).", "a search for a step's saddles with the learned potential PET-MAD (81 atoms): 1,643 s on 16 vCPUs (AMD EPYC).", "rev-vdW-DF2 search for a saddle and its ends in our DFT code, with the learned potential PET-MAD choosing the steps, 6 runs (81 atoms): 416 to 1,849 s each on 16 vCPUs (AMD EPYC).", "rev-vdW-DF2 relaxation of a slab in our DFT code (64 atoms): 27 s on 16 vCPUs (AMD EPYC).", "rev-vdW-DF2 single point on a slab in our DFT code, with a search for lower electronic states, 3 runs (64 to 81 atoms): 18 to 443 s each on 16 vCPUs (AMD EPYC).", "r²SCAN+rVV10 single point on a slab in our DFT code, with a search for lower electronic states, 2 runs (64 to 81 atoms): 101 to 205 s each on 16 vCPUs (AMD EPYC).", "optB88-vdW single point on a slab in our DFT code, with a search for lower electronic states, 2 runs (64 to 81 atoms): 40 to 86 s each on 16 vCPUs (AMD EPYC).", "RPBE single point on a slab in our DFT code, with a search for lower electronic states, 2 runs (64 to 81 atoms): 29 to 62 s each on 16 vCPUs (AMD EPYC).", "searches for saddles and their ends with a learned potential, and not DFT (81 atoms): 23 s on one shared H100.", "rev-vdW-DF2 force constants of an adsorbate by finite differences in our DFT code, 3 runs (81 atoms): 619 to 886 s each on 16 vCPUs (AMD EPYC)."]}